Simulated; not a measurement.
{"formula": "FeCo3Sb12", "space_group": "R-3", "property": "Mössbauer parameters", "of": {"nucleus": "121Sb"}, "method": {"name": "r²SCAN", "program": "dft", "known_error": "In our tests its isomer shifts missed 16 measured ones by 0.5 mm/s on average, and its quadrupole couplings missed 83 measured ones of various elements, three of them Sb's, by 10% in the median."}, "notes": ["The parameters are for atoms at rest. Velocities are for the γ ray of 37.13 keV. The coupling is eQVzz, for the ground level's tabulated quadrupole moment Q of −543 mb (Stone, IAEA, INDC(NDS)-0833, 2021). A site's number counts its element's sites in the structure's order.", "The hyperfine field rests on the calculated magnetic order, leaves out its orbital and dipolar parts, and isn't given as a value. At Sb in Pd₂MnSb it was 15% too large (Phys. Rev. C 13, OSTI 7362589).", "The isomer shift is against InSb, from the density at the nucleus by a straight line that is fitted to the measured shifts of 16 sites. In our tests that line put InSb itself at +0.47 mm/s, and not at zero. How well it ranks similar crystals hasn't been tested.", "Spin–orbit coupling is left out, which can move the gradients at and beside Sb. In our tests it moved some heavy elements' by next to nothing, and Bi's in Bi₂Se₃ by over half.", "The gradients are those of the magnetic state, whose order, uneven filling of the orbitals or slight distortion can give a site a gradient or an asymmetry that the structure's symmetry forbids.", "The remaining notes are on the crystal's structure and ground state.", "r²SCAN puts the magnetic metals Cr, Fe and Co too low in energy beside many of their compounds, so one that has been made can seem unstable, most of all where that element is among its competing phases.", "r²SCAN can give a metal moments that are too large, or that the real one lacks, and can choose the wrong order."], "caution": "The crystal's structure or ground state is in some doubt; see the notes after the results.", "values": {"sites": {"Sb1": {"isomer_shift_mm_per_s": -0.58, "quadrupole_coupling_mm_per_s": 7.75, "Vzz_1e21_V_per_m2": -17.7, "asymmetry": 0.63, "Vzz_axis": "at 31° to its shortest bond (to Co)", "contact_hyperfine_field_T": null}, "Sb2": {"isomer_shift_mm_per_s": -0.71, "quadrupole_coupling_mm_per_s": 7.84, "Vzz_1e21_V_per_m2": -17.9, "asymmetry": 0.67, "Vzz_axis": "at 25° to its shortest bond (to Co)", "contact_hyperfine_field_T": null}}, "mean_isomer_shift_mm_per_s": -0.64}, "structure": {"cell": {"a": 12.892, "c": 7.819}, "sites": [["Fe", "3a", 0, 0, 0], ["Co", "9e", 0.5, 0, 0], ["Sb", "18f", 0.0057, 0.1726, 0.8296], ["Sb", "18f", 0.0592, 0.6088, 0.2837]], "relaxed_in": "r²SCAN", "starting_structure": "a guess, made by putting other elements into another crystal's structure, and relaxing or resizing it with learned potentials"}, "ground_state": {"method": "r²SCAN", "program": "dft", "energy_above_hull_meV_per_atom": 13, "magnetic_order": "antiferromagnetic", "kind_of_order_is_decided_in_this_method": false}, "notes_on_the_results": {"notes": ["At Sb1 the calculation gives a contact hyperfine field of size 2.5 T.", "At Sb2 the calculation gives a contact hyperfine field of size 1.8 T.", "By Löwdin's projections, Sb1's valence shell holds 1.71 s and 3.34 p electrons, of which the p orbital along the axis of Vzz holds 1.22 electrons, and the two across it 1.06 each on average; Sb2's valence shell holds 1.72 s and 3.29 p electrons, of which the p orbital along the axis of Vzz holds 1.21 electrons, and the two across it 1.04 each on average. These counts move charge from anions to cations, so they compare only between sites with like neighbours, and to about 0.03 electron. In our tests an imbalance of under 0.2 electron followed the gradient poorly. In a few test crystals an s electron was worth about −19 mm/s of shift, and a p electron +1.", "The remaining notes are on the crystal's structure and ground state.", "The magnetic order is undecided, since the lowest states are too close to rank with confidence.", "The ground state's bands, in r²SCAN, touch or overlap only slightly, and that functional can close a real gap."]}, "run_times": {"this_property": ["r²SCAN single point with electric field gradients, 2 runs (32 atoms, spin-polarised): 64 s (81 k-points) and 3.6 min (128 k-points) on 16 vCPUs.", "r²SCAN single point (32 atoms, 128 k-points, spin-polarised): 2.5 min on 16 vCPUs (AMD EPYC).", "Together these used 1.9 vCPU-hours."]}}